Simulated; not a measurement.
{"formula": "SrCl2", "space_group": "Fm-3m", "property": "the optical frequencies, with the atoms that move in each", "method": {"name": "lattice dynamics at Γ, starting from the crystal as relaxed in r²SCAN-L", "program": "VASP 6.6.1", "run_in": "r²SCAN-L", "as_run": ["VASP calculated the vibrations at Γ from displacements in r²SCAN-L, for the relaxed crystal."], "in_general": "The harmonic frequencies at the zone centre of the primitive cell are calculated in the ground state's own method and magnetic order, for a metal or an insulator. They leave out the longitudinal shift, anharmonicity and the rest of the zone, so they can't show that a crystal is stable. Against 15 or more crystals' measurements, r²SCAN's and HSE06's highest frequency was typically 2 or 3% off, more if soft. Our DFT code gives the force constants, or VASP the forces on displaced atoms, from which our own scripts take them. The scripts impose the crystal's symmetry and the acoustic sum rule, and find the modes."}, "notes": ["VASP calculated the vibrations at Γ from displacements in r²SCAN-L, for the relaxed crystal."], "values": {"lowest_optical_vibration_at_Γ_in_cm⁻¹": 142, "highest_vibration_at_Γ_without_the_longitudinal_shift_in_cm⁻¹": 183}, "structure": {"cell": {"a": 6.962}, "sites": [["Sr", "4a", 0, 0, 0], ["Cl", "8c", 0.25, 0.25, 0.25]], "relaxed_in": "r²SCAN-L", "starting_structure": "a measured one from the Crystallography Open Database"}, "notes_on_the_results": {"notes": ["Optical vibrations at Γ in cm⁻¹, each with the element that has the largest share of its kinetic energy: 142 (×3, 55% Cl), 183 (×3, 100% Cl). In a polar crystal these are the transverse frequencies.", "Each element's frequency in cm⁻¹, if one of its atoms moved in every primitive cell, all in step, with the other atoms held, as a root mean square over sites and directions: Sr 95 and Cl 150. The root mean square of all the frequencies at Γ, with the three acoustic ones as zero, is 134 cm⁻¹."]}, "run_times": {"this_calculation": ["VASP, r²SCAN-L forces in one displaced cell for Γ phonons, 2 runs (3 atoms, 5×5×5 k-mesh): 76 to 97 s each on 16 vCPUs (AMD EPYC)."]}}